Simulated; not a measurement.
{"formula": "Sr2ZnSi2O7", "space_group": "P-42_1m", "property": "point defect", "of": {"defect": "Li on Zn's site"}, "method": {"name": "HSE06 supercell at one k-point, with the atoms held where r²SCAN left them after a search in PBEsol, and corrected for its size", "program": "VASP 6.6.1, with our DFT code for the band gap and the permittivities, and pydefect 0.10.1 for the correction", "known_error": "Only two deep acceptors' levels were checked, which were 0.06 and 0.13 eV deeper than measured; it binds localised holes less deeply than our study in r²SCAN, by up to 2 eV in the widest gaps."}, "notes": ["Charges from +1 to −1 were calculated, in a supercell of 48 atoms whose images lie 9.5 Å apart. There, at one mean-value k-point, away from Γ, VASP relaxed nine defect structures with PBEsol, and then, with r²SCAN, the best at each charge that the defect held. A relaxation stops, often at its first step in the second functional, once it is predicted to gain under 4 meV more in the first or 8 meV in the second, and that gain is counted. One that runs out of steps may have up to 50 meV left. The size correction (after Kumagai and Oba) uses a static permittivity of 6.9 to 8.8 by axis.", "Only the nearest neighbours are listed, so longer bonds may be left out.", "The remaining notes are on the crystal's structure and ground state.", "The gap in r²SCAN is typically 20 to 30% too narrow, by our tests."], "caution": "Some of these results are doubtful; see the notes after them.", "values": {"host_band_gap_eV": 5.81, "stable_charges": [0, -1], "further_charges_may_be_stable": true, "transition_levels": [{"charges": "0/-1", "above_valence_band_eV": 0.79, "below_conduction_band_eV": 5.02}]}, "structure": {"cell": {"a": 8.002, "c": 5.169}, "sites": [["Sr", "4e", 0.1655, 0.6655, 0.4931], ["Zn", "2a", 0, 0, 0], ["Si", "4e", 0.3613, 0.8613, 0.0529], ["O", "2c", 0, 0.5, 0.8393], ["O", "4e", 0.3603, 0.8603, 0.7432], ["O", "8f", 0.0799, 0.1903, 0.8012]], "relaxed_in": "r²SCAN", "starting_structure": "a calculated one from the Materials Project"}, "ground_state": {"method": "r²SCAN", "program": "our DFT code", "energy_above_hull_meV_per_atom": 0, "magnetic_order": "none"}, "notes_on_the_results": {"notes": ["VASP then ran HSE06 on two of the defect's structures and on the perfect cell, with the atoms held. Those are the states that were stable in r²SCAN or might become so, and the hybrid hasn't tested any other charge. The valence-band top is the perfect cell's highest level, moved by r²SCAN's step from its k-point to the true top, and the gap of 5.8 eV is HSE06's by our DFT code.", "As the Fermi level rises through the gap, the defect's charge goes from 0 to −1. (0/−1) lies 0.79 eV above the valence-band top and 5.02 eV below the conduction-band bottom. No positive state was found to be stable in the gap (but no starting structure put a second hole into the first one's distortion).", "Counting from the valence-band top, the study from r²SCAN's energies, in the same gap, has (0/−1) at 1.42 eV. That study's energy at a charge of 0 isn't plain r²SCAN's, whose self-interaction tends to spread a carrier. The trapped hole's energy is taken from its orbital, as calculated in the same structure without that carrier.", "At a charge of −1, it has 4 O at 1.96 Å, where Zn had 4 O at 1.95 Å. At a charge of 0, with one unpaired electron and 87% of the atoms' spin on two O, it has 4 O at 1.88 to 1.94 Å, where Zn had 4 O at 1.95 Å.", "With self-interaction taken out, the study in r²SCAN traps a hole 1.42 eV from the valence-band top, at a charge of 0. Methods can differ by half an eV or more on such a carrier, even on one structure.", "HSE06 often makes so wide a gap too narrow, by a few tenths of an eV or, in the widest, by over 2 eV, so levels may lie further from one edge or both than is given, and one just inside the true gap may be missed."]}, "run_times": {"this_property": ["Our DFT code, r²SCAN single point (24 atoms, 24 k-points): 7 s on 4 vCPUs (AMD EPYC 9R45).", "Our DFT code, HSE06 single point (24 atoms, 16 k-points): 37 s on 16 vCPUs (Intel Xeon).", "Our DFT code, r²SCAN single point with band energies (24 atoms, 54 k-points, bands at 4 k-points): 20 s on 4 vCPUs (Intel Xeon).", "Our DFT code, r²SCAN DFPT Γ-point phonons, permittivity and Born charges with their ground state (24 atoms, 24 k-points, further k-points of its own for the field's response): 2.5 min on 4 vCPUs (Intel Xeon 6975P-C).", "pydefect, finite-size charge corrections, 13 runs: 2 to 3 s each on 4 vCPUs (AMD EPYC), summing to 28 s.", "Its runs, timed or not, include those on the perfect crystal, and the semilocal search for the defect's structures."]}}